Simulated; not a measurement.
{"formula": "MgInVO4", "space_group": "C2/m", "property": "relaxed structure and formation energy", "method": {"name": "r²SCAN+U (U = 1 eV on V)", "program": "dft", "known_error": "On oxides and halides with a U in our tests, it missed measured formation enthalpies by 0.03 eV per atom and volumes by 1% on average. Its competing phases and elements may have used any of our builds. Put on one zero, their energies agreed within 0.13 meV per atom in nine of ten, but about one magnetic run in fifty ended in another state."}, "notes": ["A learned potential took the relaxation's first steps, and DFT finished it. No distortion of lower symmetry was looked for, except any that an order of spins or orbitals brings, so the crystal may be unstable against one.", "The hull is built from a list of measured and predicted phases of these elements, in the same method. Most of those were relaxed by a learned potential and then loosely by DFT, which in a few left the potential's cell as it was.", "The energies of the metals with a U, and of O₂, F₂ and Cl₂, each have a shift that is fitted to measured formation enthalpies.", "A label such as In1 counts that element's sites, in the structure's order.", "The formation energy is relative to hcp Mg, tetragonal In, V's fitted energy and O₂'s fitted energy.", "Our list of phases has no other structure of this formula, so none was compared.", "Its gap is called direct or indirect in the zone of the magnetic cell, which is twice as large as the crystal's primitive cell and folds its bands.", "In our tests on oxides, the gap in r²SCAN with a U missed measured ones by 0.5 eV on average, and was about as often too wide as too narrow.", "r²SCAN+U can choose the wrong magnetic order, or give one to a crystal that really has none.", "With a U, an order of the d orbitals can distort a crystal far more than it really does."], "caution": "Some of these results are doubtful; see the notes after them.", "structure": {"cell": {"a": 10.76, "b": 6.043, "c": 6.203, "beta": 125.11}, "sites": [["Mg", "4i", 0.3774, 0, 0.6275], ["In", "2a", 0, 0, 0], ["In", "2c", 0, 0, 0.5], ["V", "4e", 0.25, 0.25, 0], ["O", "4i", 0.2477, 0, 0.7711], ["O", "4i", 0.2498, 0, 0.2227], ["O", "8j", 0.0157, 0.2433, 0.7664]], "relaxed_in": "r²SCAN+U (U = 1 eV on V)", "before_relaxation": {"source": "a calculated one from the Alexandria database", "space_group": "Imma", "cell": {"a": 6.209, "b": 6.297, "c": 8.802}, "sites": [["Mg", "4e", 0, 0.25, 0.6232], ["In", "4a", 0, 0, 0], ["V", "4c", 0.25, 0.25, 0.25], ["O", "8h", 0, 0.0231, 0.249], ["O", "8i", 0.2437, 0.25, 0.0169]]}}, "values": {"formation_energy_eV_per_atom": -2.416, "energy_above_hull_meV_per_atom": 62, "band_gap_eV": 1.48, "gap_is_direct": false, "least_direct_gap_eV": 1.53, "density_g_per_cm3": 5.11, "volume_Å3_per_atom": 11.78, "magnetic_order": "antiferromagnetic", "kind_of_order_is_decided_in_this_method": true, "net_moment_μB_per_formula_unit": 0.0, "dimensions_of_bonding": 3, "is_polar": false, "nearest_neighbours_Å": {"Mg–O": 1.97, "V–O": 2.05, "In–O": 2.14}, "neighbours": {"Mg": "4 O (2 at 1.97, 1 at 2.04 and 1 at 2.06 Å) [MgO₄ tetrahedron, angles 104 to 113°]", "In1 and In2": "6 O at 2.14 to 2.21 Å [InO₆ octahedron, angles 83 to 97°]", "V": "6 O (2 at 2.05 and 4 at 2.06 Å) [VO₆ octahedron, angles 85 to 95°]", "O1 and O2": "1 Mg at 2.04 to 2.06 Å, 2 V at 2.05 to 2.06 Å and 1 In at 2.19 to 2.21 Å", "O3": "1 Mg at 1.97 Å, 1 V at 2.06 Å and 2 In at 2.14 Å"}, "shortest_distances_of_other_pairs_Å": {"V–V": 3.02, "In–V": 3.09, "In–In": 3.1, "Mg–In": 3.56, "Mg–V": 3.61, "Mg–Mg": 3.76}, "lowest_mixture_of_other_formulas": [{"formula": "MgV2O4", "space_group": "I4_1/a", "share_of_atoms": 0.5, "formation_energy_eV_per_atom": -2.7, "structure_is_from": "the Materials Project"}, {"formula": "In2O3", "space_group": "Ia-3", "share_of_atoms": 0.357, "formation_energy_eV_per_atom": -1.94, "structure_is_from": "the Materials Project"}, {"formula": "MgO", "space_group": "Fm-3m", "share_of_atoms": 0.143, "formation_energy_eV_per_atom": -3.047, "structure_is_from": "the Materials Project"}], "energy_above_that_mixture_meV_per_atom": 62}, "notes_on_the_results": {"notes": ["The crystal's structure is within 0.1 Å of space group Imma.", "The crystal's relaxation began in space group Imma with 14 atoms in the primitive cell, and didn't keep that symmetry.", "Through its 4 O, Mg shares corners with 6 In and 6 V. Through its 6 O, each In shares edges with 2 In and 4 V, and corners with 6 Mg. Through its 6 O, V shares edges with 4 In and 2 V, and corners with 6 Mg.", "Occupations of the d shells' natural orbitals, out of 1 for each spin, with U = 1 eV on V: V, majority 0.99, 0.98, 0.26, 0.24, 0.13 and minority 0.22, 0.21, 0.09, 0.07 × 2.", "The electrons with a U may settle in several states, and this is the lowest that a search found in this cell. The orbitals with a U have less symmetry than the starting structure, and the atoms were free to follow."]}, "run_times": {"relaxation_and_ground_state": ["The learned potential PET-OMat, first guess at the structure, which DFT may not use (14 atoms): 7 s on 4 vCPUs (Intel Xeon).", "r²SCAN+U single point, 8 runs: from 9 s (14 atoms, 5×5×5 k-mesh, light settings) to 53 s (14 atoms, 6×6×6 k-mesh, spin-polarised) on 4 vCPUs (Intel Xeon), summing to 3.2 min.", "r²SCAN+U single point, 8 runs (spin-polarised): from 7 s (28 atoms, 64 k-points, light settings) to 83 s (28 atoms, 108 k-points) on 16 vCPUs, summing to 4.0 min.", "r²SCAN+U search for the lowest filling of the orbitals, 2 runs (spin-polarised, light settings): 3.5 min (14 atoms, 16 k-points) and 4.5 min (28 atoms, 15 k-points) on 4 vCPUs (Intel Xeon).", "r²SCAN+U relaxation, 2 runs (spin-polarised): 18 s (14 atoms, 5×5×5 k-mesh, 8 steps) and 61 s (28 atoms, 30 k-points, 5 steps) on 16 vCPUs (Intel Xeon).", "r²SCAN+U single point with band energies, 2 runs (28 atoms, 108 k-points, spin-polarised): 13 s (bands at 13 k-points) and 69 s (bands at 78 k-points) on 16 vCPUs.", "Together these used 2.5 vCPU-hours."]}}